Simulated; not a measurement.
{"material": "amorphous AlBO₃ on InGaAs₂", "family": "amorphous insulators on silicon, germanium and other cubic channels", "design": {"channel": "InGaAs2", "host": "Al", "guest": "B", "share": 0.5, "nitrogen": 0}, "what": "one periodic stack of amorphous AlBO₃ and InGaAs₂(001), with two interfaces", "formula": "Al35Ga24In24As40B35O117", "method": "A stack is periodic, with two abrupt interfaces on InGaAs₂(001), and has no native oxide, interlayer, hydrogen or fixed charge. Both of the channel's faces end in Ga and In. The insulator has just enough extra anions to take the electrons of the faces' cut bonds. The channel is an unstrained, ordered cell of eight atoms, and not a random alloy. The insulator was melted and quenched between the faces by the learned potential PET-MAD, with every mass set to 25 u, under restraints that keep the channel whole, its back bonds free of anions, the anions apart and the film unpolarised. Then r²SCAN relaxed it for up to about eight steps at one k-point, with the channel's inner planes held, and lined up the two sides by the potentials at their atoms. The insulator's edges are medians over 6 cells of the glass alone, which PET-MAD quenched and r²SCAN relaxed. They are from PBE0 with 1/ε∞ of exact exchange, in one snapshot of PET-MAD's zero-point and 300 K vibrations. The channel's edges are HSE06's at r²SCAN's lattice, with the valence edge raised as spin–orbit coupling raises r²SCAN's. The code is our DFT code, but for the channel's lattice and spin–orbit shift and the glass's ε∞, which are VASP's.", "check_against_measurements": {"summary": "This method failed its check, against internal photoemission from one group on 12 channels and photoemission from seven groups on silicon. Between channels, a change in the insulator's conduction edge over the channel's valence edge was 0.68 eV off (root mean square), where 0.5 was allowed and predicting no change gives 0.70. A change of insulator was 0.69 eV off for electrons, against 0.64, and 0.87 for holes, against 0.92. Without silica, both were about twice as far off as predicting no change. Against internal photoemission, the conduction edges of insulators other than silica lay 0.5 eV too low on silicon, on average, and 0.5 eV too high on germanium. Barriers for holes were 0.7 eV too high on average, and Al₂O₃'s and HfO₂'s on silicon 0.9 to 2.3 eV too high. Nine of the alloy channels weren't compared, SiGe among them. The channel's gap, which the barrier for electrons subtracts, is unchecked, as are the density, the permittivity and the bonds.", "properties": {}}, "caveats": ["The potential feels no long-range field, and it sets where the ions near the interface end up, and so the interface's dipole. Melting eight pairs again in r²SCAN moved their mean barriers by up to 0.7 eV, and the standard errors leave that out.", "A stack has a gap if r²SCAN gives it over 0.3 eV at its one k-point. The others are averaged in, and the mean is unsound if they are the majority.", "By our own rule, a cell is partly crystallised if its cations' strongest Bragg peak is over half a perfect crystal's. Glassy ones have 0.15 to 0.4 of it, and some lie between.", "The hybrid's gaps of these glasses can miss those of real films by about 2 eV either way. Silica's is 9.9 eV against a measured 8.9 (Afanas'ev and Stesmans, 2000)."], "against_photoemission": "This very pair wasn't compared. In the check's Al₂O₃ on InGaAs₂, the insulator's conduction edge over the channel's valence edge is 0.27 eV below one group's measured value, and the barrier for holes is 1.33 eV above what follows from that group's gap of the insulator. This design may miss by another amount.", "this_stack": {"electron_barrier_ev": 3.708, "hole_barrier_ev": 4.256, "r2scan_gap_at_one_k_point_ev": 1.369}, "mean_of_all_stacks": {"electron_barrier_ev": 4.162, "hole_barrier_ev": 3.797, "percent_with_a_gap": 100.0}, "partly_crystallised": false, "strongest_bragg_peak_of_the_cations": 0.159, "mean_atom_of_the_channel_faces": {"bonds_to_insulator_anions": 2.125, "bonds_to_insulator_cations": 0.25, "bonds_along_the_face": 0.0, "share_with_under_four_bonds": 0.062}, "largest_force_left_ev_angstrom": 0.097, "quench_ps": 13.8, "structure_from_learned_potential": {"lattice_angstrom": [[11.782, 0.0, 0.0], [0.0, 11.782, 0.0], [0.0, 0.0, 34.378]], "sites_fractional": [["Ga", 0.9795, 0.9871, 0.4214], ["In", 0.2555, 0.2839, 0.4371], ["Ga", 0.0225, 0.5248, 0.4212], ["In", 0.2455, 0.7487, 0.4152], ["Ga", 0.4843, 0.0191, 0.4291], ["In", 0.7202, 0.2129, 0.4258], ["Ga", 0.5074, 0.4933, 0.4243], ["In", 0.75, 0.7817, 0.4301], ["As", 0.1146, 0.3727, 0.3855], ["As", 0.3641, 0.1364, 0.3865], ["As", 0.1023, 0.8739, 0.3798], ["As", 0.3931, 0.6197, 0.3827], ["As", 0.6241, 0.3708, 0.3834], ["As", 0.88, 0.1266, 0.3817], ["As", 0.6037, 0.8847, 0.3864], ["As", 0.876, 0.6359, 0.3881], ["Ga", 0.9994, 0.25, 0.3416], ["In", 0.2478, 0.0016, 0.3427], ["Ga", 0.993, 0.7455, 0.3408], ["In", 0.2504, 0.4979, 0.3424], ["Ga", 0.4946, 0.247, 0.3437], ["In", 0.7452, 0.9958, 0.3415], ["Ga", 0.5022, 0.7512, 0.3424], ["In", 0.7538, 0.5029, 0.3428], ["As", 0.1151, 0.125, 0.2999], ["As", 0.385, 0.375, 0.2999], ["As", 0.1151, 0.625, 0.2999], ["As", 0.385, 0.875, 0.2999], ["As", 0.6151, 0.125, 0.2999], ["As", 0.885, 0.375, 0.2999], ["As", 0.6151, 0.625, 0.2999], ["As", 0.885, 0.875, 0.2999], ["Ga", 0.0, 0.0, 0.257], ["In", 0.25, 0.25, 0.257], ["Ga", 0.0, 0.5, 0.257], ["In", 0.25, 0.75, 0.257], ["Ga", 0.5, 0.0, 0.257], ["In", 0.75, 0.25, 0.257], ["Ga", 0.5, 0.5, 0.257], ["In", 0.75, 0.75, 0.257], ["As", 0.1151, 0.375, 0.2142], ["As", 0.385, 0.125, 0.2142], ["As", 0.1151, 0.875, 0.2142], ["As", 0.385, 0.625, 0.2142], ["As", 0.6151, 0.375, 0.2142], ["As", 0.885, 0.125, 0.2142], ["As", 0.6151, 0.875, 0.2142], ["As", 0.885, 0.625, 0.2142], ["Ga", 0.0, 0.25, 0.1714], ["In", 0.25, 0.0, 0.1714], ["Ga", 0.0, 0.75, 0.1714], ["In", 0.25, 0.5, 0.1714], ["Ga", 0.5, 0.25, 0.1714], ["In", 0.75, 0.0, 0.1714], ["Ga", 0.5, 0.75, 0.1714], ["In", 0.75, 0.5, 0.1714], ["As", 0.1151, 0.125, 0.1285], ["As", 0.385, 0.375, 0.1285], ["As", 0.1151, 0.625, 0.1285], ["As", 0.385, 0.875, 0.1285], ["As", 0.6151, 0.125, 0.1285], ["As", 0.885, 0.375, 0.1285], ["As", 0.6151, 0.625, 0.1285], ["As", 0.885, 0.875, 0.1285], ["Ga", 0.0013, 0.0066, 0.0864], ["In", 0.2479, 0.2526, 0.0848], ["Ga", 0.0036, 0.4973, 0.0887], ["In", 0.2527, 0.7471, 0.0859], ["Ga", 0.4997, 0.999, 0.0871], ["In", 0.7505, 0.2484, 0.0821], ["Ga", 0.4984, 0.5044, 0.0845], ["In", 0.7516, 0.7456, 0.0864], ["As", 0.1272, 0.398, 0.0441], ["As", 0.3716, 0.1068, 0.0429], ["As", 0.1149, 0.8781, 0.0442], ["As", 0.3999, 0.6439, 0.0413], ["As", 0.6084, 0.3782, 0.0399], ["As", 0.905, 0.1323, 0.0407], ["As", 0.6273, 0.8841, 0.0464], ["As", 0.887, 0.6136, 0.0473], ["Ga", 0.0136, 0.284, 0.0003], ["In", 0.2826, 0.939, 0.9966], ["Ga", 0.9812, 0.7576, 0.0079], ["In", 0.2542, 0.534, 0.999], ["Ga", 0.5111, 0.2145, 0.0076], ["In", 0.7757, 0.9909, 0.0027], ["Ga", 0.5277, 0.7826, 0.9944], ["In", 0.7858, 0.4682, 0.0018], ["O", 0.8535, 0.7787, 0.5429], ["Al", 0.0147, 0.7897, 0.6745], ["O", 0.43, 0.8028, 0.9009], ["B", 0.9117, 0.9981, 0.7896], ["O", 0.3672, 0.7822, 0.4955], ["B", 0.0115, 0.4012, 0.6558], ["O", 0.2405, 0.3008, 0.561], ["Al", 0.3972, 0.2159, 0.7135], ["O", 0.5101, 0.6445, 0.9557], ["O", 0.7191, 0.7224, 0.488], ["B", 0.0583, 0.1151, 0.7598], ["B", 0.7709, 0.1663, 0.6687], ["O", 0.7046, 0.6124, 0.9687], ["Al", 0.266, 0.1292, 0.8729], ["Al", 0.4892, 0.4414, 0.5974], ["O", 0.3077, 0.9088, 0.5442], ["B", 0.9772, 0.546, 0.7787], ["B", 0.6485, 0.3897, 0.9094], ["Al", 0.8849, 0.667, 0.8704], ["O", 0.7429, 0.5339, 0.6719], ["O", 0.1492, 0.2865, 0.4882], ["B", 0.2168, 0.1489, 0.7187], ["O", 0.9434, 0.4601, 0.6288], ["B", 0.6611, 0.8132, 0.7083], ["O", 0.0387, 0.8522, 0.8738], ["O", 0.7437, 0.8592, 0.6892], ["O", 0.9815, 0.7971, 0.7235], ["O", 0.8606, 0.1101, 0.534], ["B", 0.3324, 0.7999, 0.5338], ["O", 0.4787, 0.948, 0.4768], ["O", 0.4145, 0.7322, 0.7376], ["O", 0.9323, 0.8865, 0.6464], ["Al", 0.7235, 0.4007, 0.6972], ["B", 0.3374, 0.2546, 0.5822], ["O", 0.2899, 0.1609, 0.7535], ["O", 0.7741, 0.4015, 0.7428], ["B", 0.2615, 0.8461, 0.6465], ["O", 0.9766, 0.9914, 0.9413], ["Al", 0.0008, 0.8098, 0.5329], ["Al", 0.8518, 0.5845, 0.6381], ["B", 0.0708, 0.0269, 0.4967], ["O", 0.5984, 0.4779, 0.931], ["Al", 0.5398, 0.905, 0.9207], ["Al", 0.7945, 0.96, 0.6558], ["O", 0.7961, 0.7145, 0.6195], ["B", 0.731, 0.4775, 0.8451], ["O", 0.9444, 0.1742, 0.9143], ["O", 0.9516, 0.0785, 0.7633], ["Al", 0.1252, 0.5998, 0.4866], ["O", 0.4263, 0.5507, 0.6911], ["O", 0.1329, 0.228, 0.9655], ["O", 0.9863, 0.9599, 0.8183], ["O", 0.3954, 0.3615, 0.7192], ["B", 0.6532, 0.6212, 0.485], ["Al", 0.0332, 0.3668, 0.5026], ["B", 0.0941, 0.5857, 0.8384], ["O", 0.1902, 0.6369, 0.704], ["O", 0.0685, 0.0564, 0.4584], ["O", 0.5022, 0.9659, 0.5912], ["O", 0.3394, 0.143, 0.5702], ["Al", 0.9527, 0.3464, 0.5909], ["O", 0.7251, 0.9124, 0.5173], ["O", 0.0655, 0.5851, 0.7989], ["O", 0.2782, 0.1688, 0.6872], ["O", 0.3011, 0.7443, 0.8509], ["B", 0.4582, 0.4428, 0.7038], ["B", 0.9719, 0.8688, 0.8428], ["O", 0.1429, 0.6195, 0.4359], ["Al", 0.8666, 0.8292, 0.5948], ["Al", 0.658, 0.6655, 0.5985], ["O", 0.5931, 0.8474, 0.7393], ["Al", 0.766, 0.7519, 0.9523], ["O", 0.3099, 0.4144, 0.9632], ["Al", 0.0544, 0.9322, 0.6143], ["O", 0.7521, 0.5368, 0.594], ["O", 0.9087, 0.4619, 0.7896], ["O", 0.6453, 0.5561, 0.5166], ["O", 0.5953, 0.706, 0.7001], ["O", 0.6156, 0.9095, 0.8771], ["O", 0.2247, 0.4921, 0.5844], ["O", 0.207, 0.5666, 0.8451], ["B", 0.1739, 0.7392, 0.9565], ["Al", 0.0061, 0.1536, 0.6367], ["B", 0.443, 0.1154, 0.9274], ["O", 0.2982, 0.1471, 0.8242], ["B", 0.5193, 0.76, 0.7305], ["O", 0.1502, 0.0552, 0.8956], ["Al", 0.2325, 0.1924, 0.5188], ["B", 0.9051, 0.0778, 0.9315], ["Al", 0.0909, 0.1806, 0.9179], ["O", 0.038, 0.299, 0.6386], ["B", 0.5815, 0.8595, 0.8436], ["O", 0.3496, 0.1985, 0.4868], ["O", 0.1392, 0.0768, 0.5233], ["O", 0.5479, 0.5605, 0.623], ["O", 0.6881, 0.0787, 0.6715], ["O", 0.7599, 0.277, 0.6724], ["O", 0.3256, 0.7099, 0.5583], ["Al", 0.06, 0.5765, 0.7005], ["O", 0.6192, 0.3951, 0.5749], ["O", 0.569, 0.7812, 0.6205], ["O", 0.1052, 0.1252, 0.7228], ["O", 0.6374, 0.8338, 0.9537], ["O", 0.3386, 0.8818, 0.4363], ["O", 0.8484, 0.8222, 0.9888], ["O", 0.7914, 0.0674, 0.943], ["Al", 0.8336, 0.9869, 0.4946], ["O", 0.9602, 0.1922, 0.5871], ["O", 0.8552, 0.92, 0.4476], ["O", 0.0616, 0.3915, 0.5557], ["B", 0.7323, 0.4287, 0.5815], ["O", 0.1746, 0.8529, 0.945], ["O", 0.5168, 0.9716, 0.6725], ["O", 0.081, 0.7231, 0.5062], ["B", 0.7972, 0.4341, 0.7792], ["O", 0.8868, 0.7887, 0.8358], ["O", 0.8486, 0.7207, 0.9145], ["Al", 0.587, 0.573, 0.6729], ["O", 0.1461, 0.8386, 0.6504], ["O", 0.7485, 0.9298, 0.607], ["O", 0.5619, 0.154, 0.4448], ["O", 0.5737, 0.4303, 0.6949], ["O", 0.218, 0.2529, 0.8992], ["O", 0.0882, 0.6877, 0.9761], ["O", 0.9068, 0.2914, 0.5023], ["O", 0.5254, 0.1549, 0.7034], ["O", 0.9867, 0.9466, 0.5089], ["O", 0.823, 0.7275, 0.7622], ["Al", 0.4797, 0.2566, 0.471], ["O", 0.406, 0.1988, 0.9536], ["O", 0.8707, 0.1082, 0.6583], ["O", 0.6479, 0.8034, 0.8187], ["O", 0.1239, 0.1419, 0.7915], ["B", 0.2922, 0.6286, 0.86], ["B", 0.9196, 0.7183, 0.7426], ["Al", 0.5667, 0.4381, 0.5273], ["Al", 0.3941, 0.67, 0.9237], ["B", 0.3945, 0.8716, 0.471], ["O", 0.5484, 0.0625, 0.9321], ["B", 0.7398, 0.7945, 0.5255], ["O", 0.2342, 0.5272, 0.5077], ["O", 0.5777, 0.3233, 0.4988], ["O", 0.8077, 0.958, 0.7853], ["O", 0.8144, 0.3541, 0.5747], ["Al", 0.3612, 0.9969, 0.5789], ["O", 0.4407, 0.4906, 0.5513], ["O", 0.4166, 0.3758, 0.4446], ["B", 0.569, 0.0675, 0.683], ["O", 0.0245, 0.8123, 0.5839], ["O", 0.0151, 0.4926, 0.4763], ["O", 0.4632, 0.8555, 0.8351], ["O", 0.1092, 0.0563, 0.6321], ["O", 0.6559, 0.7612, 0.5556], ["O", 0.3453, 0.7787, 0.6636], ["B", 0.6058, 0.5757, 0.9505], ["O", 0.7179, 0.4348, 0.8077], ["Al", 0.6687, 0.1533, 0.944], ["O", 0.9759, 0.6485, 0.6643], ["Al", 0.3086, 0.5666, 0.5482], ["Al", 0.464, 0.8765, 0.6381], ["O", 0.645, 0.1469, 0.9944], ["O", 0.4286, 0.8838, 0.97], ["O", 0.8009, 0.1344, 0.4746], ["O", 0.8973, 0.3588, 0.9778], ["O", 0.7822, 0.5754, 0.8526], ["Al", 0.083, 0.9296, 0.9126], ["O", 0.3812, 0.076, 0.8979], ["O", 0.3164, 0.9273, 0.6241], ["O", 0.685, 0.4064, 0.873], ["B", 0.8564, 0.1921, 0.5039], ["B", 0.9217, 0.0985, 0.5681], ["O", 0.3687, 0.5825, 0.885], ["Al", 0.3301, 0.6681, 0.7011], ["O", 0.0458, 0.4338, 0.6904], ["O", 0.9653, 0.6016, 0.7413], ["B", 0.2396, 0.1506, 0.7914], ["Al", 0.2736, 0.286, 0.9466], ["O", 0.4067, 0.3168, 0.6045], ["O", 0.2717, 0.6755, 0.9535], ["O", 0.0191, 0.6052, 0.8664], ["B", 0.178, 0.4037, 0.5673], ["O", 0.6498, 0.2853, 0.9257], ["B", 0.397, 0.8033, 0.8609], ["Al", 0.7788, 0.8196, 0.7993], ["O", 0.6058, 0.5981, 0.4495], ["O", 0.9395, 0.9968, 0.5833], ["Al", 0.6231, 0.8845, 0.5841]]}, "structure_after_r2scan": {"lattice_angstrom": [[11.782, 0.0, 0.0], [0.0, 11.782, 0.0], [0.0, 0.0, 34.378]], "sites_fractional": [["Ga", 0.9757, 0.983, 0.4228], ["In", 0.2585, 0.2846, 0.4363], ["Ga", 0.0218, 0.5217, 0.4224], ["In", 0.2439, 0.7473, 0.4179], ["Ga", 0.4848, 0.0138, 0.4293], ["In", 0.7204, 0.2095, 0.4282], ["Ga", 0.5082, 0.4911, 0.4248], ["In", 0.7475, 0.7756, 0.4308], ["As", 0.1131, 0.371, 0.3858], ["As", 0.3645, 0.134, 0.3871], ["As", 0.101, 0.8712, 0.3813], ["As", 0.3927, 0.6202, 0.3841], ["As", 0.6252, 0.3678, 0.3844], ["As", 0.88, 0.1266, 0.3835], ["As", 0.6036, 0.8815, 0.3868], ["As", 0.877, 0.6346, 0.3889], ["Ga", 0.9983, 0.2486, 0.3418], ["In", 0.2459, 0.9998, 0.3433], ["Ga", 0.9928, 0.7447, 0.341], ["In", 0.2502, 0.4982, 0.343], ["Ga", 0.4944, 0.2458, 0.344], ["In", 0.7454, 0.9958, 0.3423], ["Ga", 0.5013, 0.7498, 0.3425], ["In", 0.7532, 0.502, 0.3435], ["As", 0.1151, 0.125, 0.2999], ["As", 0.385, 0.375, 0.2999], ["As", 0.1151, 0.625, 0.2999], ["As", 0.385, 0.875, 0.2999], ["As", 0.6151, 0.125, 0.2999], ["As", 0.885, 0.375, 0.2999], ["As", 0.6151, 0.625, 0.2999], ["As", 0.885, 0.875, 0.2999], ["Ga", 0.0, 0.0, 0.257], ["In", 0.25, 0.25, 0.257], ["Ga", 0.0, 0.5, 0.257], ["In", 0.25, 0.75, 0.257], ["Ga", 0.5, 0.0, 0.257], ["In", 0.75, 0.25, 0.257], ["Ga", 0.5, 0.5, 0.257], ["In", 0.75, 0.75, 0.257], ["As", 0.1151, 0.375, 0.2142], ["As", 0.385, 0.125, 0.2142], ["As", 0.1151, 0.875, 0.2142], ["As", 0.385, 0.625, 0.2142], ["As", 0.6151, 0.375, 0.2142], ["As", 0.885, 0.125, 0.2142], ["As", 0.6151, 0.875, 0.2142], ["As", 0.885, 0.625, 0.2142], ["Ga", 0.0, 0.25, 0.1714], ["In", 0.25, 0.0, 0.1714], ["Ga", 0.0, 0.75, 0.1714], ["In", 0.25, 0.5, 0.1714], ["Ga", 0.5, 0.25, 0.1714], ["In", 0.75, 0.0, 0.1714], ["Ga", 0.5, 0.75, 0.1714], ["In", 0.75, 0.5, 0.1714], ["As", 0.1151, 0.125, 0.1285], ["As", 0.385, 0.375, 0.1285], ["As", 0.1151, 0.625, 0.1285], ["As", 0.385, 0.875, 0.1285], ["As", 0.6151, 0.125, 0.1285], ["As", 0.885, 0.375, 0.1285], ["As", 0.6151, 0.625, 0.1285], ["As", 0.885, 0.875, 0.1285], ["Ga", 0.0013, 0.0059, 0.0858], ["In", 0.2488, 0.2509, 0.0848], ["Ga", 0.0024, 0.4982, 0.0885], ["In", 0.2517, 0.7481, 0.0854], ["Ga", 0.4979, 0.9995, 0.0869], ["In", 0.7505, 0.2484, 0.0826], ["Ga", 0.4989, 0.5041, 0.0845], ["In", 0.7499, 0.7471, 0.0863], ["As", 0.1237, 0.3934, 0.0446], ["As", 0.3695, 0.1051, 0.0418], ["As", 0.1129, 0.8767, 0.0428], ["As", 0.3981, 0.6413, 0.0411], ["As", 0.6102, 0.3783, 0.0397], ["As", 0.9025, 0.1313, 0.0403], ["As", 0.6224, 0.8832, 0.0459], ["As", 0.8842, 0.6132, 0.0472], ["Ga", 0.0113, 0.2795, 0.9999], ["In", 0.278, 0.9394, 0.9945], ["Ga", 0.9768, 0.7562, 0.0071], ["In", 0.251, 0.5261, 0.0003], ["Ga", 0.5121, 0.2146, 0.0084], ["In", 0.7712, 0.9903, 0.003], ["Ga", 0.5219, 0.7783, 0.9947], ["In", 0.7871, 0.4661, 0.0009], ["O", 0.8601, 0.7669, 0.5444], ["Al", 0.017, 0.7805, 0.6768], ["O", 0.4211, 0.7818, 0.9009], ["B", 0.9094, 0.9826, 0.786], ["O", 0.3781, 0.7744, 0.4977], ["B", 0.0166, 0.3916, 0.6585], ["O", 0.2475, 0.2861, 0.5614], ["Al", 0.3958, 0.2073, 0.7151], ["O", 0.5075, 0.6309, 0.9568], ["O", 0.7246, 0.7147, 0.4896], ["B", 0.0519, 0.1068, 0.7569], ["B", 0.7716, 0.1548, 0.672], ["O", 0.7046, 0.6091, 0.9681], ["Al", 0.2598, 0.1214, 0.8727], ["Al", 0.4949, 0.4325, 0.5987], ["O", 0.309, 0.8985, 0.5458], ["B", 0.9826, 0.5444, 0.7838], ["B", 0.6386, 0.38, 0.9089], ["Al", 0.8735, 0.6631, 0.8719], ["O", 0.7492, 0.5222, 0.6741], ["O", 0.1498, 0.2824, 0.4875], ["B", 0.2116, 0.1516, 0.7175], ["O", 0.9515, 0.4513, 0.6307], ["B", 0.6684, 0.8025, 0.7104], ["O", 0.0402, 0.8441, 0.8707], ["O", 0.7497, 0.849, 0.6909], ["O", 0.9823, 0.79, 0.7256], ["O", 0.8672, 0.1013, 0.536], ["B", 0.3374, 0.79, 0.5353], ["O", 0.4875, 0.9393, 0.4768], ["O", 0.4209, 0.7252, 0.739], ["O", 0.9362, 0.876, 0.648], ["Al", 0.7311, 0.3919, 0.7015], ["B", 0.3441, 0.2426, 0.5848], ["O", 0.2825, 0.1554, 0.7529], ["O", 0.7893, 0.3994, 0.746], ["B", 0.2653, 0.8314, 0.6484], ["O", 0.9695, 0.9802, 0.9391], ["Al", 0.007, 0.8, 0.5343], ["Al", 0.8582, 0.5733, 0.6405], ["B", 0.071, 0.0196, 0.4978], ["O", 0.6035, 0.4639, 0.935], ["Al", 0.5253, 0.8938, 0.9213], ["Al", 0.797, 0.9492, 0.657], ["O", 0.8045, 0.7028, 0.6214], ["B", 0.7142, 0.4785, 0.8465], ["O", 0.9398, 0.1671, 0.9149], ["O", 0.9478, 0.0617, 0.7588], ["Al", 0.1302, 0.5906, 0.4877], ["O", 0.433, 0.5405, 0.6941], ["O", 0.1294, 0.2213, 0.9654], ["O", 0.9872, 0.9421, 0.8131], ["O", 0.4016, 0.3519, 0.7225], ["B", 0.6583, 0.6135, 0.486], ["Al", 0.0331, 0.3591, 0.5034], ["B", 0.0869, 0.5693, 0.8448], ["O", 0.1969, 0.6245, 0.7077], ["O", 0.0647, 0.052, 0.46], ["O", 0.505, 0.9477, 0.5918], ["O", 0.3501, 0.1305, 0.5774], ["Al", 0.9593, 0.3351, 0.5934], ["O", 0.7281, 0.9015, 0.5217], ["O", 0.0742, 0.5753, 0.8042], ["O", 0.2753, 0.1741, 0.6868], ["O", 0.295, 0.7102, 0.852], ["B", 0.465, 0.4336, 0.7079], ["B", 0.9717, 0.8566, 0.84], ["O", 0.1446, 0.6128, 0.437], ["Al", 0.8725, 0.8184, 0.5964], ["Al", 0.6653, 0.6538, 0.601], ["O", 0.6009, 0.8378, 0.7414], ["Al", 0.7599, 0.751, 0.9527], ["O", 0.3068, 0.4059, 0.9644], ["Al", 0.0591, 0.9215, 0.6163], ["O", 0.7585, 0.5255, 0.5962], ["O", 0.9048, 0.4713, 0.7965], ["O", 0.6548, 0.5436, 0.5164], ["O", 0.6026, 0.6957, 0.7024], ["O", 0.5964, 0.898, 0.8766], ["O", 0.23, 0.4786, 0.5843], ["O", 0.1929, 0.5364, 0.857], ["B", 0.1679, 0.7318, 0.9558], ["Al", 0.0094, 0.1424, 0.6404], ["B", 0.4365, 0.107, 0.9265], ["O", 0.2874, 0.1389, 0.8235], ["B", 0.5262, 0.7514, 0.7325], ["O", 0.1433, 0.0482, 0.895], ["Al", 0.2305, 0.1878, 0.517], ["B", 0.8994, 0.0692, 0.9308], ["Al", 0.0864, 0.1738, 0.918], ["O", 0.0401, 0.288, 0.6419], ["B", 0.5702, 0.8413, 0.8438], ["O", 0.3516, 0.1915, 0.4878], ["O", 0.1405, 0.0708, 0.5241], ["O", 0.555, 0.5469, 0.626], ["O", 0.6878, 0.0679, 0.6729], ["O", 0.7613, 0.265, 0.6775], ["O", 0.3292, 0.6993, 0.5596], ["Al", 0.0659, 0.5669, 0.7041], ["O", 0.6252, 0.3858, 0.576], ["O", 0.5759, 0.7677, 0.6219], ["O", 0.0988, 0.1285, 0.7203], ["O", 0.6281, 0.8256, 0.9534], ["O", 0.3343, 0.8801, 0.4405], ["O", 0.8411, 0.8205, 0.9897], ["O", 0.7857, 0.0598, 0.9423], ["Al", 0.8342, 0.9777, 0.497], ["O", 0.9644, 0.1808, 0.5905], ["O", 0.853, 0.9135, 0.4496], ["O", 0.0669, 0.3767, 0.557], ["B", 0.7383, 0.4178, 0.5835], ["O", 0.17, 0.8438, 0.9428], ["O", 0.5197, 0.9564, 0.6734], ["O", 0.089, 0.715, 0.5076], ["B", 0.7982, 0.4391, 0.7824], ["O", 0.8829, 0.7789, 0.8352], ["O", 0.844, 0.7283, 0.9146], ["Al", 0.5934, 0.5617, 0.6758], ["O", 0.1496, 0.8262, 0.653], ["O", 0.7524, 0.9169, 0.6084], ["O", 0.5612, 0.1495, 0.4447], ["O", 0.5818, 0.4238, 0.7008], ["O", 0.2133, 0.2452, 0.8989], ["O", 0.0791, 0.6832, 0.9744], ["O", 0.9078, 0.2823, 0.503], ["O", 0.5204, 0.1405, 0.7039], ["O", 0.9899, 0.9364, 0.5102], ["O", 0.8211, 0.717, 0.7623], ["Al", 0.4806, 0.2511, 0.4718], ["O", 0.3995, 0.1913, 0.9518], ["O", 0.8715, 0.0973, 0.6609], ["O", 0.644, 0.7912, 0.8196], ["O", 0.1146, 0.1312, 0.7893], ["B", 0.2862, 0.5983, 0.8652], ["B", 0.9214, 0.7104, 0.7448], ["Al", 0.5727, 0.4294, 0.5283], ["Al", 0.3897, 0.6519, 0.9258], ["B", 0.3999, 0.8655, 0.4731], ["O", 0.5409, 0.0528, 0.9316], ["B", 0.7456, 0.7813, 0.5275], ["O", 0.2407, 0.5183, 0.5079], ["O", 0.5809, 0.3144, 0.4997], ["O", 0.8029, 0.9469, 0.7842], ["O", 0.8205, 0.3426, 0.5775], ["Al", 0.3639, 0.9844, 0.581], ["O", 0.4479, 0.4835, 0.5526], ["O", 0.4185, 0.3725, 0.446], ["B", 0.568, 0.0542, 0.6841], ["O", 0.0302, 0.8022, 0.5855], ["O", 0.0169, 0.4866, 0.478], ["O", 0.4536, 0.8235, 0.8341], ["O", 0.1118, 0.0448, 0.6349], ["O", 0.6628, 0.7448, 0.5574], ["O", 0.3489, 0.7632, 0.665], ["B", 0.6054, 0.567, 0.9517], ["O", 0.7101, 0.443, 0.8076], ["Al", 0.6612, 0.1434, 0.9427], ["O", 0.9805, 0.6378, 0.668], ["Al", 0.3136, 0.5562, 0.549], ["Al", 0.4692, 0.8619, 0.6384], ["O", 0.6411, 0.1432, 0.9932], ["O", 0.4227, 0.8769, 0.9682], ["O", 0.7977, 0.1252, 0.4777], ["O", 0.8982, 0.3573, 0.9768], ["O", 0.7646, 0.5735, 0.8579], ["Al", 0.0776, 0.9202, 0.9108], ["O", 0.3744, 0.0649, 0.8972], ["O", 0.3198, 0.912, 0.6258], ["O", 0.6597, 0.404, 0.8711], ["B", 0.8573, 0.183, 0.5058], ["B", 0.9271, 0.0885, 0.5705], ["O", 0.3691, 0.5568, 0.8888], ["Al", 0.3362, 0.6569, 0.7036], ["O", 0.0497, 0.4248, 0.6932], ["O", 0.975, 0.5968, 0.7459], ["B", 0.2302, 0.1425, 0.7905], ["Al", 0.2696, 0.2789, 0.9464], ["O", 0.4105, 0.3112, 0.6062], ["O", 0.2659, 0.6665, 0.9545], ["O", 0.0033, 0.5933, 0.8691], ["B", 0.1841, 0.3887, 0.5679], ["O", 0.6437, 0.2723, 0.9219], ["B", 0.3894, 0.7739, 0.8611], ["Al", 0.773, 0.8095, 0.7993], ["O", 0.6081, 0.596, 0.4505], ["O", 0.9441, 0.9859, 0.5852], ["Al", 0.629, 0.8723, 0.5838]]}, "definitions": "The barrier for holes is the channel's valence edge less the insulator's, and that for electrons is the insulator's conduction edge less the channel's. By our own rule, the glass's valence edge passes over one filled level for every 20 anions, which in oxides usually puts it 0.2 to 0.7 eV under the highest, and with nitrogen can put it further. Its conduction edge passes over up to as many empty levels that are spread over fewer than ten atoms.", "run_times": ["r²SCAN and HSE06 on the channel's crystal in our DFT code (8 atoms): 279 s on 16 vCPUs (AMD EPYC).", "melt, quench and vibrations of the glass with PET-MAD, 6 runs (130 atoms): 977 to 2,703 s each on 4 vCPUs (AMD EPYC, Intel Xeon).", "r²SCAN relaxation of the glass in our DFT code, 6 runs (130 atoms): 220 to 573 s each on 16 vCPUs (AMD EPYC, Intel Xeon).", "levels of the glass in our DFT code, once with HSE06 and twice with dielectric-dependent PBE0, 6 runs (130 atoms): 246 to 554 s each on 16 vCPUs (AMD EPYC, Intel Xeon).", "melt and quench of the insulator on the channel with PET-MAD, 10 runs (275 atoms): 902 to 1,653 s each on 16 vCPUs (AMD EPYC, Intel Xeon).", "r²SCAN relaxation of the stack in our DFT code, 10 runs (275 atoms): 171 to 714 s each on 16 vCPUs (AMD EPYC, Intel Xeon)."]}